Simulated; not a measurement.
{"formula": "C13H12ClN3O4", "space_group": "C2/c", "property": "relaxed structure and formation energy", "method": {"name": "r²SCAN+rVV10", "program": "dft", "known_error": "On molecular and organic crystals with hydrogen in our tests, none with a Hubbard U, it put 14 formation energies 0.1 eV per atom below their measured enthalpies, and made volumes 5% too small, on average. Its competing phases and elements may have used any of our builds. Put on one zero, their energies agreed within 0.13 meV per atom in nine of ten, but about one magnetic run in fifty ended in another state."}, "notes": ["The hull is built from a list of measured and predicted phases of these elements, in the same method. Most of those were relaxed by a learned potential and then loosely by DFT, which in a few left the potential's cell as it was.", "The formation energy leaves out zero-point energy, which matters with so much hydrogen, and in our tests those of compounds rich in N–H bonds lay 0.06 to 0.19 eV per atom below their measured enthalpies.", "The cohesive energy is relative to free atoms, and not to free molecules.", "An organic compound can lie far above the hull and still keep, since its bonds change only over high barriers.", "The groups are judged by their atoms' distances, and leave out bonds to metals.", "A label such as C1 counts that element's sites, in the structure's order.", "The formation energy is relative to graphite, H₂ molecules, O₂ molecules, N₂ molecules and Cl₂ molecules.", "Our list of phases has no other structure of this formula, so none was compared."], "caution": "Some of these results are doubtful; see the notes after them.", "values": {"formation_energy_eV_per_atom": -0.117, "energy_above_hull_meV_per_atom": 426, "cohesive_energy_eV_per_atom": 4.82, "band_gap_eV": 1.89, "gap_is_direct": false, "least_direct_gap_eV": 1.9, "density_g_per_cm3": 1.64, "volume_Å3_per_atom": 9.48, "magnetic_order": "none", "covalent_groups_of_non_metals_per_formula_unit": {"C13H12N3": 1, "ClO4": 1}, "dimensions_of_bonding": 0, "is_polar": false, "nearest_neighbours_Å": {"H–N": 1.01, "C–H": 1.08, "C–N": 1.35, "C–C": 1.36, "O–Cl": 1.45}, "neighbours": {"C1, C4, C5 and C7": "1 H at 1.08 to 1.09 Å and 2 C at 1.36 to 1.43 Å (C–C–C 120 to 121°)", "C2 and C6": "1 N at 1.35 to 1.37 Å and 2 C at 1.39 to 1.43 Å", "C3": "3 C (1 at 1.39, 1 at 1.42 and 1 at 1.43 Å)", "H1, H4, H5 and H7": "1 C at 1.08 to 1.09 Å", "H2": "1 N at 1.02 Å, facing 2 O at 2.30 Å (N–H···O 149°)", "H3": "1 N at 1.01 Å, facing 1 O at 2.08 Å (N–H···O 159°)", "H6": "1 N at 1.01 Å, facing 1 O at 2.36 Å (N–H···O 138°)", "O1 and O2": "1 Cl at 1.45 Å", "N1": "1 H at 1.02 Å and 2 C at 1.37 Å (C–N–C 124°)", "N2": "2 H at 1.01 Å (117° apart) and 1 C at 1.35 Å", "Cl": "4 O at 1.45 Å"}, "lowest_mixture_of_other_formulas": [{"formula": "C", "share_of_atoms": 0.348}, {"formula": "NH4HCO3", "space_group": "Pccn", "share_of_atoms": 0.303, "formation_energy_eV_per_atom": -0.965, "structure_is_from": "the Materials Project"}, {"formula": "NH4Cl", "space_group": "P-43m", "share_of_atoms": 0.182, "formation_energy_eV_per_atom": -0.706, "structure_is_from": "the Materials Project"}, {"formula": "NH4CH2O2N", "space_group": "Ibam", "share_of_atoms": 0.167, "formation_energy_eV_per_atom": -0.731, "structure_is_from": "the Materials Project"}], "energy_above_that_mixture_meV_per_atom": 426}, "structure": {"cell": {"a": 14.938, "b": 13.266, "c": 6.441, "beta": 101.27}, "sites": [["C", "4e", 0, 0.1649, 0.25], ["C", "8f", 0.0826, 0.0058, 0.2858], ["C", "8f", 0.0829, 0.1136, 0.2845], ["C", "8f", 0.1635, 0.0484, 0.8218], ["C", "8f", 0.1687, 0.1631, 0.3178], ["C", "8f", 0.2469, 0.0024, 0.356], ["C", "8f", 0.2483, 0.1101, 0.3511], ["H", "4e", 0, 0.2469, 0.25], ["H", "4e", 0, 0.8811, 0.25], ["H", "8f", 0.1136, 0.4895, 0.0772], ["H", "8f", 0.1618, 0.13, 0.8226], ["H", "8f", 0.1694, 0.2449, 0.3172], ["H", "8f", 0.1714, 0.378, 0.0704], ["H", "8f", 0.1863, 0.352, 0.625], ["O", "8f", 0.0213, 0.3933, 0.5817], ["O", "8f", 0.0776, 0.2672, 0.8353], ["N", "4e", 0, 0.9578, 0.25], ["N", "8f", 0.1734, 0.4517, 0.1085], ["Cl", "4e", 0, 0.669, 0.25]], "relaxed_in": "r²SCAN+rVV10", "before_relaxation": {"source": "a measured one from the Crystallography Open Database", "space_group": "C2/c", "cell": {"a": 15.122, "b": 13.477, "c": 6.692, "beta": 101.21}, "sites": [["C", "4e", 0, 0.162, 0.25], ["C", "8f", 0.0818, 0.0069, 0.2858], ["C", "8f", 0.0817, 0.1124, 0.284], ["C", "8f", 0.1619, 0.0466, 0.822], ["C", "8f", 0.1672, 0.1608, 0.3177], ["C", "8f", 0.244, 0.0031, 0.3558], ["C", "8f", 0.2446, 0.1086, 0.3509], ["H", "4e", 0, 0.231, 0.25], ["H", "4e", 0, 0.8955, 0.25], ["H", "8f", 0.1281, 0.487, 0.088], ["H", "8f", 0.1606, 0.1156, 0.8235], ["H", "8f", 0.1695, 0.2297, 0.3168], ["H", "8f", 0.1775, 0.3902, 0.086], ["H", "8f", 0.2007, 0.3579, 0.6291], ["O", "8f", 0.02, 0.3883, 0.5917], ["O", "8f", 0.0762, 0.2693, 0.8309], ["N", "4e", 0, 0.9592, 0.25], ["N", "8f", 0.1768, 0.4535, 0.1091], ["Cl", "4e", 0, 0.6714, 0.25]]}}, "measured": ["Measured at 297 K: a = 15.122 Å, b = 13.477 Å, c = 6.692 Å and β = 101.21° (Varga et al., Acta Crystallographica E, 2007; COD 2215894). The relaxed volume is 6.4% smaller. In the measured cell, the relaxed fractional coordinates put every atom but H within 0.10 Å of its measured place, and every H within 0.23 Å. A measured place of H is often rough, above all where it was found with X-rays, which hardly see H and put it too near the atom that it is bonded to. One Cl atom's 4 nearest O in the measured crystal lie at a mean of 1.41 Å, and in the relaxed one the same atoms lie at a mean of 1.45 Å. Either the calculation or the measurement may be at fault, since published coordinates are often much less sure than the cell."], "notes_on_the_results": {"notes": ["DFT reaches this structure both by itself and after a learned potential has taken the relaxation's first steps. No distortion of lower symmetry was looked for, except any that an order of spins or orbitals brings, so the crystal may be unstable against one.", "Its volume ends 6% smaller than in the measured structure from which it began. The calculation leaves out thermal and zero-point expansion.", "The strongest bonds, judged by their lengths, form separate C₁₃H₁₂N₃ and ClO₄ groups, and the shortest contact between those is H–O at 2.08 Å. Between atoms other than H it is O–N at 3.03 Å.", "No moments survive from a start with parallel spins.", "The band gap is indirect, from Γ to the zone-boundary point k = (0.5, 0.5, 0). The least direct gap lies at the zone-boundary point k = (0.5, 0.5, 0). Here k is in the reciprocal axes of the conventional cell.", "In our tests on crystals of molecules, so narrow a gap in r²SCAN+rVV10 was typically 25 to 40% narrower than HSE06's, which may itself be too narrow."]}, "run_times": {"relaxation_and_ground_state": ["The learned potential PET-MAD, first guess at the structure, which DFT may not use (66 atoms): 46 s on 4 vCPUs (AMD EPYC).", "r²SCAN+rVV10 single point, 2 runs (66 atoms, 18 k-points, spin-polarised): 12 to 15 s each on 16 vCPUs.", "r²SCAN+rVV10 relaxation, 5 runs (66 atoms): from 9 s (16 k-points, 2 steps) to 32 s (18 k-points, 12 steps) on 16 vCPUs (AMD EPYC), summing to 92 s.", "r²SCAN+rVV10 single point with band energies, 2 runs (66 atoms, 16 k-points): 19 s (bands at 42 k-points) and 30 s (bands at 69 k-points) on 16 vCPUs (AMD EPYC).", "Together these used 48 vCPU-minutes."]}}